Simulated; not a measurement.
{"formula": "PbTi4(PO4)6", "space_group": "R-3", "property": "band gap", "method": {"name": "HSE06, without phonons or spin–orbit coupling, but for the values that name the coupling", "program": "dft"}, "notes": ["The change that spin–orbit coupling makes to the gap is from HSE06 made self-consistent with it.", "Coordinates of k are in the reciprocal axes of the conventional cell."], "structure": {"cell": {"a": 8.339, "c": 22.755}, "sites": [["Pb", "3a", 0, 0, 0], ["Ti", "6c", 0, 0, 0.1497], ["Ti", "6c", 0, 0, 0.3544], ["P", "18f", 0.0025, 0.2848, 0.7482], ["O", "18f", 0.0114, 0.1878, 0.0916], ["O", "18f", 0.0171, 0.8205, 0.1945], ["O", "18f", 0.0693, 0.217, 0.3999], ["O", "18f", 0.0755, 0.2174, 0.6979]], "relaxed_in": "r²SCAN", "starting_structure": "a calculated one from the Materials Project"}, "values": {"band_gap_eV": 4.55, "gap_type": "direct", "valence_top_at": "zone-boundary point k = (0, 0, 1.5)", "conduction_bottom_at": "zone-boundary point k = (0, 0, 1.5)", "least_direct_gap_eV": 4.55, "band_gap_with_spin_orbit_eV": 4.53, "gap_type_with_spin_orbit": "indirect, but nearly direct", "least_direct_gap_with_spin_orbit_eV": 4.55}, "ground_state": {"method": "r²SCAN", "program": "dft", "energy_above_hull_meV_per_atom": 0, "band_gap_eV": 3.35, "band_gap_with_spin_orbit_eV": 3.34, "magnetic_order": "none"}, "notes_on_the_results": {"notes": ["The conduction bands are as low at a point near k = (0.2, 0.3, 1.4), to within 0.01 eV."], "on_the_method": {"known_error": "In our tests on 35 oxides of early transition metals to which it gave over 4 eV, HSE06's gap was always wider than the measured one, mostly an edge of absorption, by 1.0 eV on average."}}, "run_times": {"this_property": ["HSE06 single point with band energies, 2 runs (35 atoms): 25 s (2×2×2 k-mesh, bands at 1 k-point) and 42 s (16 k-points, bands at 6 k-points) on 16 vCPUs (AMD EPYC).", "HSE06+SOC single point with band energies (35 atoms, 2×2×2 k-mesh, bands at 1 k-point): 1.7 min on 32 vCPUs (AMD EPYC).", "Together these used 72 vCPU-minutes."]}}